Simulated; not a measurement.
{"formula": "Cu6Zn5", "space_group": "Immm", "property": "plasma frequency and Fermi velocity", "method": {"name": "r²SCAN", "program": "The DFT code and BoltzTraP2 26.3.1", "known_error": "In our tests on 28 metals, its plasma frequencies missed the measured ones by 13% in the median and were mostly too high, most of all in the magnets Fe and FeSn, at 1.7 and 2.6 times the measured."}, "notes": ["BoltzTraP2 interpolated the bands from 645 irreducible k-points. The sums over the Fermi surface are at 300 K, without spin–orbit coupling. The plasma frequency is Drude's, unscreened. All electrons are taken to have one mean free path λ, which isn't calculated. Correlations that make electrons heavier are left out."], "structure": {"cell": {"a": 4.065, "b": 6.353, "c": 10.888}, "sites": [["Cu", "4g", 0, 0.2972, 0], ["Cu", "8l", 0, 0.2006, 0.3601], ["Zn", "2b", 0, 0.5, 0.5], ["Zn", "4i", 0, 0, 0.1542], ["Zn", "4j", 0.5, 0, 0.3008]], "relaxed_in": "r²SCAN", "starting_structure": "a calculated one from the Alexandria database"}, "values": {"plasma_frequency_eV": 7.53, "rms_fermi_velocity_1e5_m_per_s": 10.8, "resistivity_times_mean_free_path_1e-16_ohm_m2": 9.69, "lowest_plasma_frequency_eV": 7.36, "highest_plasma_frequency_eV": 7.66, "resistivity_times_mean_free_path_along_best_axis_1e-16_ohm_m2": 8.95, "resistivity_times_mean_free_path_along_worst_axis_1e-16_ohm_m2": 10.6}, "ground_state": {"method": "r²SCAN", "program": "dft", "energy_above_hull_meV_per_atom": 85, "magnetic_order": "none"}, "notes_on_the_results": {"notes": ["The plasma frequency is 7.66 eV along a, 7.55 along b and 7.36 along c, with a root mean square of 7.53. On their own k-mesh, these sums have 0.24 states per eV and atom at the Fermi level.", "The resistivity times λ is 8.95 × 10⁻¹⁶ Ω m² along a, 9.65 along b and 10.6 along c, with a harmonic mean of 9.69."]}, "run_times": {"this_property": ["r²SCAN single point with band energies, 5 runs (11 atoms, 320 k-points): from 11 s (bands at 98 k-points) to 28 s (bands at 645 k-points) on 16 vCPUs, summing to 83 s.", "BoltzTraP2, band interpolation and Boltzmann transport, 3 runs (11 atoms, 6 bands): from 13 s (98 irreducible k-points) to 15 s (645 irreducible k-points) on 4 vCPUs (Intel Xeon), summing to 41 s.", "Together these used 25 vCPU-minutes."]}}